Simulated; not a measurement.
{"formula": "C17H12N2O3", "space_group": "Cc", "property": "electric field gradients and quadrupole couplings", "method": {"name": "r²SCAN+rVV10", "program": "dft", "known_error": "In our tests on 74 crystals, 83 quadrupole couplings of various elements lay typically 10% from the measured ones, and within 25% four times in five, though small ones can be far off."}, "notes": ["The gradients are for atoms at rest. Vzz is the tensor's principal value of largest size. A coupling is the size of eQVzz/h, for the isotope's tabulated quadrupole moment Q (Stone, IAEA, INDC(NDS)-0833, 2021). A site's number counts its element's sites in the structure's order.", "Our tests had no ²H, and no ¹⁴N in a molecule. Where water or a CH₃, NH₃ or NH₄ group turns, a measured coupling is an average, and can be far smaller.", "The remaining notes are on the crystal's structure and ground state.", "In a crystal of molecules, the gap in r²SCAN+rVV10 was typically 35 to 45% narrower than by G₀W₀ in our tests."], "caution": "Some of these results are doubtful; see the notes after them.", "structure": {"cell": {"a": 25.758, "b": 6.115, "c": 8.286, "beta": 105.42}, "sites": [["C", "4a", 0, -0.0023, 0], ["C", "4a", 0.0246, 0.1413, 0.9133], ["C", "4a", 0.1027, 0.5054, 0.7004], ["C", "4a", 0.1472, 0.3665, 0.1646], ["C", "4a", 0.1578, 0.1494, 0.2226], ["C", "4a", 0.1804, 0.4676, 0.0812], ["C", "4a", 0.2021, 0.0408, 0.2018], ["C", "4a", 0.2258, 0.3589, 0.0565], ["C", "4a", 0.2376, 0.1424, 0.1206], ["C", "4a", 0.2609, 0.4572, 0.9719], ["C", "4a", 0.2837, 0.0333, 0.1003], ["C", "4a", 0.3053, 0.3486, 0.9527], ["C", "4a", 0.3171, 0.1344, 0.0181], ["C", "4a", 0.3899, 0.1412, 0.5682], ["C", "4a", 0.4362, 0.2194, 0.5077], ["C", "4a", 0.4552, 0.4318, 0.5476], ["C", "4a", 0.4641, 0.0862, 0.423], ["H", "4a", 0.0177, 0.162, 0.5337], ["H", "4a", 0.0448, 0.4847, 0.3033], ["H", "4a", 0.0596, 0.0938, 0.8726], ["H", "4a", 0.131, 0.0699, 0.285], ["H", "4a", 0.1714, 0.3665, 0.5364], ["H", "4a", 0.2104, 0.1246, 0.7484], ["H", "4a", 0.2519, 0.3792, 0.4217], ["H", "4a", 0.2916, 0.1317, 0.6467], ["H", "4a", 0.3317, 0.4236, 0.8858], ["H", "4a", 0.3727, 0.0922, 0.8842], ["H", "4a", 0.4347, 0.4639, 0.117], ["H", "4a", 0.4526, 0.0829, 0.8941], ["O", "4a", 0.0707, 0.3788, 0.2696], ["O", "4a", 0.0968, 0.3096, 0.6717], ["O", "4a", 0.3794, 0.2322, 0.689], ["N", "4a", 0.007, 0.3455, 0.8757], ["N", "4a", 0.3625, 0.0327, 0.9868]], "relaxed_in": "r²SCAN+rVV10", "starting_structure": "a measured one from the Crystallography Open Database"}, "values": {"sites": {"C1": {"Vzz_1e21_V_per_m2": 3.36, "asymmetry": 0.13}, "C2": {"Vzz_1e21_V_per_m2": 3.61, "asymmetry": 0.7}, "C3": {"Vzz_1e21_V_per_m2": 3.54, "asymmetry": 0.84}, "C4": {"Vzz_1e21_V_per_m2": 2.22, "asymmetry": 0.59}, "C5": {"Vzz_1e21_V_per_m2": 3.36, "asymmetry": 0.21}, "C6": {"Vzz_1e21_V_per_m2": 3.39, "asymmetry": 0.12}, "C7": {"Vzz_1e21_V_per_m2": 2.88, "asymmetry": 0.28}, "C8": {"Vzz_1e21_V_per_m2": 2.65, "asymmetry": 0.09}, "C9": {"Vzz_1e21_V_per_m2": 3.08, "asymmetry": 0.09}, "C10": {"Vzz_1e21_V_per_m2": 3.12, "asymmetry": 0.17}, "C11": {"Vzz_1e21_V_per_m2": 2.35, "asymmetry": 0.15}, "C12": {"Vzz_1e21_V_per_m2": 2.35, "asymmetry": 0.48}, "C13": {"Vzz_1e21_V_per_m2": -3.03, "asymmetry": 0.02}, "C14": {"Vzz_1e21_V_per_m2": 3.1, "asymmetry": 0.54}, "C15": {"Vzz_1e21_V_per_m2": 2.25, "asymmetry": 0.56}, "C16": {"Vzz_1e21_V_per_m2": 3.97, "asymmetry": 0.14}, "C17": {"Vzz_1e21_V_per_m2": 3.05, "asymmetry": 0.6}, "H1": {"Vzz_1e21_V_per_m2": 2.77, "asymmetry": 0.06, "isotope": "2H", "quadrupole_coupling_size_MHz": 0.192, "highest_NQR_line_MHz": 0.146}, "H2": {"Vzz_1e21_V_per_m2": 2.03, "asymmetry": 0.17, "isotope": "2H", "quadrupole_coupling_size_MHz": 0.14, "highest_NQR_line_MHz": 0.111}, "H3": {"Vzz_1e21_V_per_m2": 2.77, "asymmetry": 0.05, "isotope": "2H", "quadrupole_coupling_size_MHz": 0.192, "highest_NQR_line_MHz": 0.146}, "H4": {"Vzz_1e21_V_per_m2": 2.91, "asymmetry": 0.05, "isotope": "2H", "quadrupole_coupling_size_MHz": 0.201, "highest_NQR_line_MHz": 0.153}, "H5": {"Vzz_1e21_V_per_m2": 2.82, "asymmetry": 0.03, "isotope": "2H", "quadrupole_coupling_size_MHz": 0.195, "highest_NQR_line_MHz": 0.148}, "H6": {"Vzz_1e21_V_per_m2": 2.85, "asymmetry": 0.06, "isotope": "2H", "quadrupole_coupling_size_MHz": 0.197, "highest_NQR_line_MHz": 0.151}, "H7": {"Vzz_1e21_V_per_m2": 2.83, "asymmetry": 0.06, "isotope": "2H", "quadrupole_coupling_size_MHz": 0.196, "highest_NQR_line_MHz": 0.149}, "H8": {"Vzz_1e21_V_per_m2": 2.88, "asymmetry": 0.06, "isotope": "2H", "quadrupole_coupling_size_MHz": 0.199, "highest_NQR_line_MHz": 0.152}, "H9": {"Vzz_1e21_V_per_m2": 2.83, "asymmetry": 0.08, "isotope": "2H", "quadrupole_coupling_size_MHz": 0.196, "highest_NQR_line_MHz": 0.151}, "H10": {"Vzz_1e21_V_per_m2": 2.99, "asymmetry": 0.22, "isotope": "2H", "quadrupole_coupling_size_MHz": 0.207, "highest_NQR_line_MHz": 0.166}, "H11": {"Vzz_1e21_V_per_m2": 2.83, "asymmetry": 0.03, "isotope": "2H", "quadrupole_coupling_size_MHz": 0.195, "highest_NQR_line_MHz": 0.148}, "H12": {"Vzz_1e21_V_per_m2": 2.73, "asymmetry": 0.09, "isotope": "2H", "quadrupole_coupling_size_MHz": 0.189, "highest_NQR_line_MHz": 0.146}, "O1": {"Vzz_1e21_V_per_m2": 12.2, "asymmetry": 0.24, "isotope": "17O", "quadrupole_coupling_size_MHz": 7.58, "highest_NQR_line_MHz": 2.25}, "O2": {"Vzz_1e21_V_per_m2": -14.6, "asymmetry": 0.1, "isotope": "17O", "quadrupole_coupling_size_MHz": 9.05, "highest_NQR_line_MHz": 2.71}, "O3": {"Vzz_1e21_V_per_m2": -15.0, "asymmetry": 0.31, "isotope": "17O", "quadrupole_coupling_size_MHz": 9.31, "highest_NQR_line_MHz": 2.74}, "N1": {"Vzz_1e21_V_per_m2": -8.4, "asymmetry": 0.25, "Vzz_axis": "at 58° to its shortest bond (to C)", "isotope": "14N", "quadrupole_coupling_size_MHz": 4.15, "highest_NQR_line_MHz": 3.37}, "N2": {"Vzz_1e21_V_per_m2": -6.36, "asymmetry": 0.42, "Vzz_axis": "at 90° to the line to its nearest atom, an H", "isotope": "14N", "quadrupole_coupling_size_MHz": 3.14, "highest_NQR_line_MHz": 2.69}}}, "ground_state": {"method": "r²SCAN+rVV10", "program": "dft", "energy_above_hull_meV_per_atom": 187, "magnetic_order": "none"}, "notes_on_the_results": {"notes": ["By Löwdin's projections, N1's p orbital along the axis of Vzz holds 1.55 electrons, and the two across it 1.17 each on average; N2's p orbital along the axis of Vzz holds 1.57 electrons, and the two across it 1.25 each on average. These counts move charge from anions to cations, so they compare only between sites with like neighbours, and to about 0.03 electron. In our tests such counts followed large changes of a gradient, but not always those of about 10%.", "Where the asymmetry is near 1, Vzz's sign and axis say little.", "The remaining notes are on the crystal's structure and ground state.", "Its volume ends 7% smaller than in the measured structure from which it began. The calculation leaves out thermal and zero-point expansion."]}, "run_times": {"this_property": ["r²SCAN+rVV10 single point with electric field gradients (68 atoms, 72 k-points): 21 s on 16 vCPUs (AMD EPYC).", "r²SCAN+rVV10 single point (68 atoms, 72 k-points): 49 s on 16 vCPUs (AMD EPYC).", "Together these used 19 vCPU-minutes."]}}